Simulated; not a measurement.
{"material": "amorphous Si₂₂Ge₁₉Se₄₅S₁₄", "family": "infrared chalcogenide glasses", "design": {"base": "Se", "second": "Si", "second_percent": 22, "third": "Ge", "third_percent": 19, "fourth": "S", "fourth_percent": 14}, "nominal_atomic_percent": {"Ge": 19.0, "S": 14.0, "Se": 45.0, "Si": 22.0}, "method": "One cell of this glass, which learned potentials quenched from the melt and DFT then relaxed. One cell's values scatter about the glass's. The melts were cooled under a load, which was chosen to bring six trial glasses near their measured densities. So fast a quench leaves more disorder than a real glass has, and the composition may really crystallise or unmix. VASP then calculated the cells in r²SCAN+rVV10 at one k-point, without spin. A cell counts as relaxed if no force is over 0.15 eV/Å. A learned potential proposes how the ions follow a strain or a field, and directions in which it slides are pinned. That can leave one cell's modulus a fifth too high. The moduli are Voigt's averages, an upper bound. Neighbours are counted within 0.4 Å of the sum of their covalent radii but not across four-membered rings, and their means are over the atoms. The mean bond length averages each kind of bond's median. The formation energy is from the elements' crystals and molecules, whose runs had their own cutoff and k-meshes, with no correction. The electrons' responses are plain r²SCAN's. The spectrum is of independent electrons on a finer mesh, with the empty bands raised by HSE06's shift. Tauc's line is fitted where α is 100,000 to 400,000 per cm. The index is at 1550 nm, from that spectrum alone. The index leaves out the defects' absorption, below the Tauc gap or under 0.25 eV in r²SCAN. A nearly gapless cell's index can be a fifth from the others'.", "check_against_measurements": {"summary": "Against measurements on chalcogenide films and glasses, this method's mean error, and its root-mean-square error in a change, were: density 3% low and 4% (32 cases, and 1 with no value); Young's modulus 14% low and 20% (32 cases); index 7% high and 11% (18 cases); dielectric constant κ 4% high and 24% (8 cases, and 2 with no value); Tauc gap 22% low and 29% (27 cases). Over amorphous materials of all sorts, they were 1% high and 2% for 50 bond lengths, and 1% high and 13% for 53 coordination numbers. Between like materials the Tauc gap did no better than predicting no change. There were too few cases to judge dielectric constant κ. No formation energy or thermal conductivity was compared.", "properties": {"density": {"bar": "met", "least_change_taken_as_resolved": "10%"}, "Young's modulus": {"bar": "missed, with an error in a change of 20%, against a bar of 13% and 44% for predicting no change", "least_change_taken_as_resolved": "22%"}, "refractive index": {"bar": "missed, with an error in a change of 11%, against a bar of 3.5% and 22% for predicting no change", "least_change_taken_as_resolved": "13%"}, "mean bond length": {"bar": "missed, with an error in a change of 2.7% among films, against a bar of 2% and 22% for predicting no change", "least_change_taken_as_resolved": "4%"}, "mean coordination number": {"bar": "missed, with an error in a change of 13% (15% among films), against a bar of 10% and 69% for predicting no change", "least_change_taken_as_resolved": "17%"}}, "failed": {"Tauc gap, between like materials": "an error in a change of 29%, against a bar of 9% and 24% for predicting no change"}}, "atoms_in_the_cell": {"Ge": 19, "S": 14, "Se": 45, "Si": 22}, "density_g_per_cm3": 3.613, "youngs_modulus_gpa": 17.291, "mean_coordination": 2.74, "mean_bond_length_angstrom": 2.362, "formation_energy_ev_per_atom": -0.323, "static_dielectric_constant": 10.15, "refractive_index": 2.479, "tauc_gap_ev": 2.045, "bulk_modulus_gpa": 15.089, "shear_modulus_gpa": 6.605, "electronic_dielectric_constant": 6.013, "hse06_gap_between_levels_at_gamma_ev": 1.669, "failures": [], "structure_from_the_learned_potential": {"cubic_cell_side_angstrom": 13.979, "positions_angstrom": {"Ge": [[0.292, 9.446, 13.599], [9.202, 0.018, 5.256], [8.926, 6.094, 13.75], [0.358, 3.062, 10.719], [2.136, 2.623, 1.91], [4.079, 4.804, 9.858], [12.284, 6.485, 2.221], [2.817, 12.68, 1.307], [11.549, 2.265, 8.425], [10.197, 12.623, 8.866], [13.37, 10.863, 10.608], [5.278, 10.274, 6.171], [1.186, 12.509, 9.668], [3.518, 1.397, 13.116], [7.074, 12.386, 7.104], [9.913, 9.247, 11.126], [0.059, 13.83, 13.104], [1.178, 1.557, 8.312], [5.216, 1.614, 8.819]], "S": [[0.587, 13.393, 1.792], [6.159, 7.537, 11.583], [8.022, 9.206, 0.044], [0.367, 9.51, 6.122], [8.135, 11.754, 9.602], [0.04, 12.558, 7.59], [10.269, 11.08, 1.878], [8.989, 7.438, 9.864], [2.642, 3.771, 5.807], [7.074, 0.676, 11.512], [1.222, 6.718, 4.515], [5.981, 11.423, 11.979], [11.575, 1.565, 6.142], [1.946, 12.362, 4.656]], "Se": [[9.448, 11.768, 6.58], [11.987, 7.143, 7.881], [12.139, 5.017, 5.128], [7.627, 1.3, 1.028], [8.641, 6.526, 5.837], [9.527, 12.775, 12.829], [9.829, 4.359, 8.271], [10.056, 2.562, 12.331], [4.909, 6.144, 5.014], [5.734, 3.994, 7.944], [2.402, 7.291, 7.839], [2.847, 2.484, 10.092], [9.78, 6.373, 2.292], [6.667, 11.855, 1.583], [5.796, 2.735, 4.361], [0.013, 8.509, 11.019], [13.799, 9.962, 2.522], [3.706, 9.172, 4.545], [13.685, 3.638, 8.33], [3.053, 4.796, 2.174], [7.563, 9.136, 3.715], [7.814, 1.094, 7.245], [12.825, 11.405, 12.913], [0.497, 2.361, 3.64], [6.737, 13.184, 4.521], [4.32, 9.369, 0.25], [3.866, 0.972, 1.823], [11.226, 8.798, 4.801], [3.324, 11.105, 7.7], [12.367, 4.193, 0.962], [3.318, 6.179, 12.793], [5.868, 3.92, 11.348], [12.186, 8.07, 0.13], [3.22, 9.573, 10.787], [11.816, 5.557, 11.308], [5.858, 8.701, 8.05], [6.681, 5.434, 0.634], [12.284, 12.353, 4.532], [11.385, 10.38, 9.299], [1.364, 2.618, 13.668], [2.418, 13.064, 12.784], [9.053, 2.992, 3.963], [4.145, 0.573, 6.871], [11.313, 0.755, 1.764], [13.66, 0.556, 10.347]], "Si": [[10.659, 5.798, 6.648], [3.733, 8.942, 8.639], [2.864, 5.354, 4.375], [6.061, 0.965, 5.728], [4.263, 8.186, 12.267], [8.275, 10.265, 1.873], [5.609, 5.719, 12.658], [4.764, 4.057, 5.89], [2.07, 8.234, 5.759], [9.518, 2.244, 1.83], [10.056, 3.889, 0.275], [0.254, 12.063, 3.391], [1.326, 11.358, 6.461], [9.335, 7.777, 4.059], [11.699, 10.491, 3.355], [12.463, 2.507, 2.648], [6.283, 10.448, 13.828], [10.627, 6.226, 9.488], [11.905, 7.825, 11.811], [11.251, 2.992, 4.58], [7.707, 12.603, 11.476], [8.616, 0.906, 12.979]]}}, "structure_relaxed_by_dft": {"cubic_cell_side_angstrom": 14.023, "positions_angstrom": {"Ge": [[0.371, 9.544, 13.649], [9.308, 0.181, 5.201], [8.947, 6.137, 13.798], [13.557, 3.78, 10.996], [2.057, 2.592, 1.844], [3.996, 4.692, 9.899], [12.382, 6.418, 2.219], [2.83, 12.756, 1.192], [12.026, 2.453, 9.34], [10.276, 12.696, 8.906], [13.538, 10.854, 10.526], [5.37, 10.179, 6.157], [1.236, 12.569, 9.589], [3.582, 1.479, 13.057], [7.126, 12.381, 7.023], [10.117, 9.399, 11.165], [0.069, 0.048, 12.953], [1.209, 1.753, 8.558], [5.154, 1.572, 8.986]], "S": [[0.578, 13.298, 1.689], [6.222, 7.608, 11.662], [8.08, 9.223, 0.033], [0.432, 9.594, 6.23], [8.255, 11.685, 9.655], [0.187, 12.706, 7.494], [10.435, 10.952, 1.82], [9.03, 7.663, 9.945], [2.528, 3.704, 5.827], [7.233, 0.662, 11.359], [1.125, 6.727, 4.655], [6.065, 11.551, 12.092], [11.23, 1.413, 6.041], [2.047, 12.352, 4.575]], "Se": [[9.593, 11.963, 6.54], [12.019, 7.124, 7.9], [12.169, 4.802, 5.214], [7.538, 1.328, 0.891], [8.748, 6.479, 5.854], [9.61, 12.864, 12.883], [9.876, 4.377, 8.446], [10.037, 2.622, 12.313], [4.817, 6.052, 5.022], [5.662, 3.955, 7.985], [2.403, 7.355, 7.93], [2.995, 2.318, 10.269], [9.878, 6.385, 2.289], [6.829, 11.869, 1.656], [5.69, 2.634, 4.44], [0.134, 8.486, 11.039], [13.935, 9.894, 2.532], [3.703, 9.116, 4.576], [13.951, 3.912, 8.554], [2.749, 4.843, 2.195], [7.714, 9.145, 3.753], [7.699, 0.96, 7.181], [12.979, 11.488, 12.818], [0.396, 2.219, 3.559], [6.245, 12.994, 4.628], [4.386, 9.474, 0.257], [3.823, 1.007, 1.862], [11.372, 8.746, 4.818], [3.47, 11.174, 7.69], [12.352, 4.132, 0.891], [3.356, 6.283, 12.866], [5.9, 3.994, 11.388], [12.294, 8.126, 0.11], [3.319, 9.681, 10.828], [11.686, 5.674, 11.39], [5.89, 8.638, 8.114], [6.718, 5.406, 0.622], [12.409, 12.329, 4.477], [11.512, 10.406, 9.25], [1.431, 2.717, 13.599], [2.43, 13.209, 12.715], [8.973, 3.08, 3.824], [3.947, 0.641, 7.042], [11.197, 0.729, 1.719], [13.762, 0.448, 10.375]], "Si": [[10.72, 5.67, 6.729], [3.779, 9.009, 8.669], [2.732, 5.324, 4.439], [5.839, 0.822, 5.788], [4.326, 8.274, 12.32], [8.407, 10.243, 1.878], [5.633, 5.788, 12.698], [4.654, 3.979, 5.941], [2.066, 8.244, 5.83], [9.425, 2.238, 1.744], [10.033, 3.893, 0.228], [0.341, 12.039, 3.342], [1.455, 11.427, 6.433], [9.461, 7.751, 4.096], [11.829, 10.432, 3.353], [12.4, 2.463, 2.608], [6.38, 10.526, 13.908], [10.556, 6.346, 9.486], [12.056, 7.94, 11.828], [11.145, 2.862, 4.537], [7.835, 12.623, 11.476], [8.634, 0.924, 12.939]]}}, "run_times": ["melt and quench on a learned NEP in LAMMPS, and an anneal on PET-MAD-S 1.6, 6 runs (100 atoms): 760 to 1,229 s each on 4 vCPUs (AMD EPYC, Intel Xeon).", "r²SCAN+rVV10 relaxation in VASP, 6 runs (100 atoms): 647 to 1,051 s each on 16 vCPUs (AMD EPYC).", "r²SCAN response to a field in VASP, 3 runs (100 atoms): 1,634 to 2,066 s each on 16 vCPUs (AMD EPYC).", "r²SCAN+rVV10 force constants in VASP, 3 runs (100 atoms): 495 to 688 s each on 16 vCPUs (AMD EPYC, Intel Xeon).", "r²SCAN+rVV10 elastic constants in VASP, 6 runs (100 atoms): 790 to 1,289 s each on 16 vCPUs (AMD EPYC, Intel Xeon).", "HSE06 levels in VASP, 4 runs (100 atoms): 121 to 217 s each on 16 vCPUs (AMD EPYC, Intel Xeon).", "r²SCAN optical spectrum in VASP, 4 runs (100 atoms): 442 to 619 s each on 16 vCPUs (AMD EPYC, Intel Xeon).", "r²SCAN response to a field in VASP, with no result: 126 s on 16 vCPUs (AMD EPYC)."]}